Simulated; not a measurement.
{"fragment": "CH2", "formula": "CH2", "covered_by": "CH2CHCHCH2*, 2 in the cell, or 2.0 a nm²", "face": "Ru(0001)", "about": "Part of a network of reactions for the thermal atomic layer deposition of Ru on itself. The slab was cut from the crystal at rev-vdW-DF2's lattice (a = 2.711, c = 4.276 Å), and is 6.4 Å thick, with its lowest 50% of atoms held. In rev-vdW-DF2's tests of this slab with Cl, CO and an adatom, a finer k-mesh than the energies' moved an energy of adsorption by up to 0.01 eV (0.5%), a wider cell (where the site was the same) by 0.01 eV (0.6%), and more held layers by 0.07 eV (3.3%), where the percentages are of those energies' mean size.", "method": "Plane-wave PAW DFT in our DFT code. rev-vdW-DF2 made the structures and vibrations, from starts that learned potentials proposed, and r²SCAN+rVV10, optB88-vdW and RPBE are single points on those structures. optB88-vdW is close kin to rev-vdW-DF2, so their agreement shows little. RPBE has no dispersion, so it binds large fragments too weakly, to the slab and to each other. A star marks what is adsorbed. Energies are electronic, with no zero-point energy unless they say so. PET-MAD ran with D3 dispersion. The slab is Ru64, with its lowest 32 atoms held, in a cell of 1.02 nm² by 22.5 Å, with a dipole correction. Its k-mesh is 2×2 shifted for structures and 3×3 shifted for energies, which are extrapolated from a Gaussian smearing of 0.2 eV. Each energy had a search for lower electronic states. rev-vdW-DF2's also tested for a magnet, and the other methods have spin only where it found one. In a bond or a structure the slab's atoms are marked (s) and the layer's (l), and z is from the slab's highest atom under the layer alone. Atoms count as bonded within 1.22 times the sum of their covalent radii plus 0.1 Å, and hollows of different stacking aren't told apart. Wavenumbers are with the slab held still, so by the reduced mass the stretch of a bond to one of its atoms is too low, by up to about half where that atom is much the lighter. The layer is held still too, so the stretch of a heavy atom's bond to one of its light atoms can be several times too low. The layer's copies are spectators, and whatever the equation names is added to them. Every structure has that same count, which stay whole on the slab but are arranged anew, and its energy is taken against the layer alone, as its own search arranged it, which needn't be the lowest way. What is added can squeeze the spectators into the rest of a small cell, which can cost more than on a wide face at this coverage. Only a metal atom that is added, bare or in a complex, may bond to spectators, and not if one of its ligands is their like. Any other bond to one counts as another species, and so as another step. Whether such a layer would form, or last at a process's temperature, isn't tested here.", "the_layer_alone_in_rev-vdW-DF2": {"copies_by_their_bonds": {"C to 1 Ru (×2); C to 2 Ru; C to 3 Ru": 2}}, "known_errors": ["Against 9 binding energies of H, O and small molecules on Ru, Rh and Ir, derived from measurements, the mean absolute error was 0.33 eV (29% of the mean size) in rev-vdW-DF2, 0.49 (43%) in r²SCAN+rVV10, 0.33 (29%) in optB88-vdW and 0.29 (25%) in RPBE. In rev-vdW-DF2, all of them were too strong. RPBE's error is mostly that of NH₃ and two alkanes, which it binds too weakly or not at all. In rev-vdW-DF2, 7 differences between them of over 0.2 eV (0.61 on average) were 25% off, and 100% had the right sign. So rev-vdW-DF2 missed our pass mark (0.2 eV and 25%, with differences under 50% off and 85% right in sign). Trends between faces are barely tested. No measured case had a halogen, a precursor or a large ligand, or was on Mo or a compound.", "That check is of clean faces. Among spectators only two values were checked, water's binding among O on Ru and CO's barrier to burning among O on Rh (with 0.44 of a layer, against the measured 0.5), and the mean absolute error was 0.18 eV (20% of the mean size) in rev-vdW-DF2, 0.33 (37%) in r²SCAN+rVV10, 0.18 (21%) in optB88-vdW and 0.27 (30%) in RPBE. These are too few for a pass.", "A lower arrangement may exist. A fragment that is no step's reactant has seldom had such a start.", "Of 161 random states and tops on covered faces, a search twice as long from another seed found one lower by over 0.1 eV for 29 (18%), by 1.12 eV at most, and only a higher one for 25. It found one for 1 of the 2 that had none.", "In 14 random cases with no spin in the narrower cells, VASP's r²SCAN+rVV10 gave the saddles' heights over their two ends within 0.008 eV of this program's on average (1.0% of their mean size), and 0.04 eV at worst."], "search": "The learned potential PET-MAD relaxed 72 starts, and then 32 changes to the lowest. Some were set aside, as a spectator broke up (8 starts); it bonded to a spectator (2 starts). Another learned potential relaxed the lowest again. DFT relaxed 4 of the proposed structures.", "reaction": "CH4(g) → CH2* + H2(g)", "its_energy_eV": {"covered": {"rev-vdW-DF2": 0.55, "r²SCAN+rVV10": 0.56, "optB88-vdW": 0.6, "RPBE": 1.1, "range": "0.55 eV, 78% of their mean size (0.05 eV without RPBE)", "signs": "agree"}, "clean": {"rev-vdW-DF2": 0.4, "r²SCAN+rVV10": 0.37, "optB88-vdW": 0.51, "RPBE": 0.94}}, "rise_from_the_clean_face_eV": {"rev-vdW-DF2": 0.14, "r²SCAN+rVV10": 0.19, "optB88-vdW": 0.1, "RPBE": 0.16, "range": "0.09 eV, 61% of their mean size (0.09 eV without RPBE)", "signs": "agree"}, "in_rev-vdW-DF2": {"bonded": "C to 3 Ru; H to 1 Ru", "bonded_on_the_clean_face": "C to 3 Ru; H to 1 Ru", "bonds_to_the_slab_Å": {"C1–Ru(s)": [2.07, 2.07, 2.18], "H2–Ru(s)": [1.83]}, "own_bonds_Å": {"C1–H2": 1.21, "C1–H3": 1.11}, "bader_charge_e": -0.5, "bader_charges_e": {"C1": -0.51, "H2": -0.04, "H3": 0.05}, "work_function_eV": {"the_layer_alone": 3.98, "with_it": 3.87}, "wavenumbers_cm-1": "301 377 418 506 652 674 1519 1928 2923", "to_the_nearest_spectators_Å": ["H2–H(l) 2.36", "H3–H(l) 2.71"], "structure_Å": "C1 0.00 0.00 1.37; H2 -1.03 -0.54 1.71; H3 0.40 0.21 2.38; Ru(s) -1.44 -0.83 -0.04; Ru(s) 1.26 -0.87 -0.02; Ru(s) -0.10 1.56 0.02; H(l) -0.16 -2.53 2.66; H(l) 3.02 0.89 2.31"}, "run_times": ["a search for a fragment's layers with the learned potential PET-MAD (124 atoms): 1,649 s on 16 vCPUs (AMD EPYC).", "anneals by molecular dynamics, and relaxations with a learned potential, and not DFT (84 atoms): 85 s on one shared H100.", "relaxations with a learned potential, and not DFT, 2 runs (84 to 87 atoms): 1 s each on one shared H100.", "rev-vdW-DF2 relaxation of a slab in our DFT code, 8 runs (84 to 87 atoms): 66 to 294 s each on 16 vCPUs (AMD EPYC, Intel Xeon).", "rev-vdW-DF2 single point on a slab in our DFT code, with a search for lower electronic states, 4 runs (84 to 87 atoms): 41 to 842 s each on 16 vCPUs (AMD EPYC, Intel Xeon).", "a search for a fragment's poses with the learned potential PET-MAD (67 atoms): 78 s on 16 vCPUs (AMD EPYC).", "a search for a fragment's poses among spectators with the learned potential PET-MAD (87 atoms): 229 s on 16 vCPUs (AMD EPYC).", "r²SCAN+rVV10 single point on a slab in our DFT code, with a search for lower electronic states, 2 runs (84 to 87 atoms): 167 to 284 s each on 16 vCPUs (Intel Xeon).", "optB88-vdW single point on a slab in our DFT code, with a search for lower electronic states, 2 runs (84 to 87 atoms): 63 to 76 s each on 16 vCPUs (AMD EPYC).", "RPBE single point on a slab in our DFT code, with a search for lower electronic states, 2 runs (84 to 87 atoms): 53 to 71 s each on 16 vCPUs (AMD EPYC, Intel Xeon).", "rev-vdW-DF2 force constants of an adsorbate by finite differences in our DFT code (87 atoms): 250 s on 16 vCPUs (AMD EPYC)."]}